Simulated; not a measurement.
{"material": "NiGa₅", "family": "compounds of solder joints and wire bonds", "design": {"compound": "NiGa5", "pad": "Ni", "solder": "Ga"}, "formula": "NiGa5", "started_from": "a structure of the plain compound from a list of calculated crystals, which a learned potential may have relaxed", "space_group_of_that_start": "I4/mcm", "method": "r²SCAN, at 0 K, with the cell and atoms relaxed and without spin–orbit coupling", "check_against_measurements": {"summary": "For plain compounds the change of volume passed its check against diffraction, where differences between two missed by 1.6 percentage points (root mean square, 106 crystals), or 2.1 for those of Fe and Co (19). Differences in the heat missed calorimetry's by 11 kJ for each mole of atoms on 44 crystals, and by 9 on 8 of Fe and Co. Young's modulus was compared with measurements on 15, one of them calculated in another structure, while Fe₃Al, tried later, gave no value. The energy above rivals is unchecked.", "properties": {"change of volume": {"bar": "met", "least_change_taken_as_resolved": "2.2 percentage points"}, "heat of reaction": {"bar": "missed, with an error in a change of 11 kJ for each mole of atoms, against a bar of 8 and 27 for predicting no change", "least_change_taken_as_resolved": "11.1 kJ/mol of atoms"}, "Young's modulus": {"bar": "missed, with an error in a ratio of a factor of 1.33, against a bar of 1.22 and 1.58 for predicting no change", "least_change_taken_as_resolved": "34%"}}}, "warnings": "The compound is in the lowest of the ordered structures that were tried, which isn't always the one that is known, and it may form only when hot or under pressure. Most measured compounds of Cu, Ni, Fe and Co give out more heat than is calculated, so a positive heat needn't mean that one doesn't form. The rivals are the elements and a list of binary compounds, calculated in the same way, with no solid solutions or ternary compounds. Phonons aren't tested.", "volume_change_on_forming_from_the_solid_elements_percent": -11.26, "heat_of_formation_kJ_per_mole_of_atoms": -14.75, "energy_above_its_rivals_kJ_per_mole_of_atoms": 2.42, "rivals_lowest_mixture_by_shares_of_the_atoms": {"Ga": 0.583, "Ni2Ga3": 0.417}, "largest_move_of_an_atom_on_relaxing_angstrom": 0.0, "largest_strain_of_the_cells_shape_percent": 0.2, "passes_the_test_of_stability": true, "test_of_stability": "On relaxing, no atom moves by over 0.6 Å and the cell's shape strains by at most 12%. The crystal also lies at most 5 kJ for each mole of atoms above its rivals, or, if the compound without additives already lies above its own rivals, at most 5 kJ more than that.", "volume_cubic_angstrom_per_atom": 15.747, "density_g_per_cm3": 7.159, "structure_before_relaxing": {"cell_angstrom": [[-3.1881, 3.1881, 4.8664], [3.1881, -3.1881, 4.8664], [3.1881, 3.1881, -4.8664]], "symbols": ["Ga", "Ga", "Ga", "Ga", "Ga", "Ga", "Ga", "Ga", "Ga", "Ga", "Ni", "Ni"], "fractional_positions": [[0.5, 0.5, 0.0], [0.0, -0.0, 0.0], [0.00742, 0.20643, 0.5], [0.70643, 0.50742, 0.5], [0.20643, 0.70643, 0.19901], [0.50742, 0.00742, 0.80099], [0.99258, 0.79357, 0.5], [0.29357, 0.49258, 0.5], [0.79357, 0.29357, 0.80099], [0.49258, 0.99258, 0.19901], [0.25, 0.25, 0.0], [0.75, 0.75, 0.0]]}, "structure_after_relaxing": {"cell_angstrom": [[-3.1365, 3.1365, 4.8019], [3.1365, -3.1365, 4.8019], [3.1365, 3.1365, -4.8019]], "symbols": ["Ga", "Ga", "Ga", "Ga", "Ga", "Ga", "Ga", "Ga", "Ga", "Ga", "Ni", "Ni"], "fractional_positions": [[0.5, 0.5, 0.0], [0.0, -0.0, 0.0], [0.00735, 0.20634, 0.5], [0.70634, 0.50735, 0.5], [0.20634, 0.70634, 0.19899], [0.50735, 0.00735, 0.80101], [0.99265, 0.79366, 0.5], [0.29366, 0.49265, 0.5], [0.79366, 0.29366, 0.80101], [0.49265, 0.99265, 0.19899], [0.25, 0.25, 0.0], [0.75, 0.75, 0.0]]}, "hill_moduli_GPa": {"young": 136.4, "bulk": 91.3, "shear": 54.5}, "elastic_constants_in_the_relaxed_structures_axes_GPa": [[159.3, 33.5, 60.3, 0.0, -0.0, 0.0], [33.5, 159.3, 60.3, 0.0, -0.0, 0.0], [60.3, 60.3, 211.1, -0.0, -0.0, 0.0], [0.0, 0.0, -0.0, 51.0, -0.0, -0.0], [-0.0, -0.0, -0.0, -0.0, 51.0, -0.0], [0.0, 0.0, 0.0, -0.0, -0.0, 48.0]], "elasticity": "Voigt order xx, yy, zz, yz, xz, xy, with engineering shears, from stresses under strains of about 1% with the atoms relaxed. The moduli are Hill's means for random grains.", "run_times": ["r²SCAN relaxation of the cell, 2 runs (12 atoms): 71 to 89 s each on 16 vCPUs (AMD EPYC).", "r²SCAN relaxation in a strained cell, 6 runs (12 atoms): 63 to 207 s each on 16 vCPUs (AMD EPYC, Intel Xeon).", "r²SCAN bands in the DFT code (12 atoms): 35 s on 16 vCPUs (AMD EPYC)."]}